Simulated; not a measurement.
{"formula": "Cu2Cl3", "space_group": "Cc", "property": "magnetic ground state among collinear orders", "method": {"name": "r²SCAN", "program": "dft", "known_error": "On oxides and halides that come out as metals without a U in our tests, it told rightly whether a magnet has a net moment or is an antiferromagnet in 25 of 44, and gave moments to 32 of 38 that have no magnetic order. Its competing phases and elements may have used any of our builds. Put on one zero, their energies agreed within 0.13 meV per atom in nine of ten, but about one magnetic run in fifty ended in another state."}, "notes": ["The moments are spins alone, and a site's is that within a sphere whose radius is about 0.4 of its atom's shortest bond.", "A label such as Cu1 counts that element's sites, in the structure's order.", "r²SCAN binds monovalent Cu in halides too weakly against divalent Cu and the metal, by 0.3 to 0.5 eV for each Cu atom in our tests against measurement. So it makes the real CuCl, CuBr and CuI unstable, and halides with less Cu too stable.", "Without a U, r²SCAN can turn an insulating oxide or halide with moments into a metal.", "r²SCAN can give a metal moments that are too large, or that the real one lacks, and can choose the wrong order."], "caution": "Some of these results are doubtful; see the notes after them.", "values": {"magnetic_order": "ferromagnetic", "kind_of_order_is_decided_in_this_method": true, "net_moment_μB_per_formula_unit": 1.0, "magnetisation_T": 0.11, "site_moments_μB": {"Cu1": 0.35, "Cu2": 0.35, "Cl1": 0.09, "Cl2": 0.08, "Cl3": 0.09}, "spin_polarisation_at_fermi_level_percent": -96, "whole_band_gap_of_the_insulating_spin_eV": 3.35, "list_of_orders": [{"order": "parallel spins", "energy_meV_per_magnetic_atom": 0}, {"order": "spins opposed in none of the Cu1–Cu2 pairs at 3.56 Å, all of the Cu1–Cu1 pairs at 3.68 Å and 1/3 of the Cu1–Cu2 pairs at 3.79 Å", "energy_meV_per_magnetic_atom": 12.0}, {"order": "spins opposed in none of the Cu1–Cu2 pairs at 3.56 Å and 1/3 at 3.79 Å (0.3 μB on only 3/4 of the Cu)", "energy_meV_per_magnetic_atom": 15.1}, {"order": "spins opposed in all of the Cu1–Cu2 pairs at 3.56 Å, none of the Cu1–Cu1 pairs at 3.68 Å and none of the Cu1–Cu2 pairs at 3.79 Å (0.2 μB on Cu)", "energy_meV_per_magnetic_atom": 17.3}]}, "structure": {"cell": {"a": 6.509, "b": 11.19, "c": 6.438, "beta": 109.46}, "sites": [["Cu", "4a", 0, 0.08, 0], ["Cu", "4a", 0.0325, 0.2582, 0.5116], ["Cl", "4a", 0.1359, 0.084, 0.377], ["Cl", "4a", 0.139, 0.4158, 0.3674], ["Cl", "4a", 0.1564, 0.2405, 0.8849]], "relaxed_in": "r²SCAN", "starting_structure": "a calculated one from the Alexandria database"}, "ground_state": {"method": "r²SCAN", "program": "dft", "energy_above_hull_meV_per_atom": 27}, "notes_on_the_results": {"notes": ["By their coarse meshes of k-points, the list's energies can be several meV off.", "The polarisation is averaged over about 0.1 eV, and is negative since it favours the minority spin.", "This is the lowest state found from ten collinear starts. The list's distances and energies, per Cu, are from rougher runs with fewer k-points, on the structure relaxed from parallel spins. With the two compared states relaxed and with the full k-points, the best other state lies 11.2 meV per Cu higher. The list leaves out further states, from +21 up.", "It is a half-metal, with its gap in the majority spin."]}}